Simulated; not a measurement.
{"film": "amorphous InGaZnO₄ of low density (5.24 g/cm³)", "defect": "an oxygen vacancy", "method": "Plane-wave PAW DFT in VASP 6.6.1, with the potentials In_d, Ga_d_GW, Zn, O and H, at 450 eV, in a periodic amorphous cell of about 72 metal atoms, made self-consistent at the one k-point (¼, ¼, ¼). Each run begins with a rough one in PBEsol, which in a charged cell gives a BRMIX warning, as it starts from neutral atoms. Every run is a single point at a structure that r²SCAN relaxed in our DFT code, in a cell that a learned potential had quenched. A defect's structure is a minimum from a search about one site. It needn't be the lowest there, nor its charge the stable one. The cell has one defect for about 100 O, and a uniform background cancels any charge. Its O are matched to the perfect film's by the least movement, which also names any vacant site, and a distance from the defect is from the nearest of that site and its H. r²SCAN and LAK are meta-GGAs, and HSE06 is a screened hybrid. A hyperfine coupling, as ESR or ENDOR sees it, is between the cell's one unpaired electron and a nucleus, with the atoms at rest, scalar relativity and no spin–orbit coupling. It has an isotropic (Fermi contact) part and a dipolar one, and its principal values include both. The core's polarisation is included for O, and left out for the metals. The nuclear g-factors are 5.586 for ¹H, −0.758 for ¹⁷O, 1.231 for ¹¹⁵In, 1.344 for ⁶⁹Ga and 0.350 for ⁶⁷Zn, from PySCF's table. An atom's spin is that within its own sphere, so the atoms' spins add up to less than one, and H's small sphere holds only about 37% of a neutral H atom's. The spread is the share of the atoms over which the spin lies, by the participation ratio of their spins' sizes. The pattern's standard deviation is that in field of all the ESR lines together, resolved splittings included, from the couplings of all the cell's In, Ga and H, taken as those isotopes, over all directions, at a g of 2 and in a much greater field. It isn't one line's width, and where one nucleus gives most of it, ESR may see separate lines. In, Ga and Zn count as bonded to O within 2.65, 2.35 and 2.5 Å, and to H within 2.45, 2.2 and 2.25, and H to O within 1.3.", "film's_making": "The film is modelled by 8 cubic, periodic and stoichiometric cells of 168 atoms, with no surface and no hydrogen of their own. A learned potential cooled each from a melt, at 10 K/ps from 1,900 to 700 K, in a swollen box that it then released, which left it less dense, with wider voids. r²SCAN relaxed the cells to zero pressure, though a cube keeps a shear stress of about 1 GPa, and aged them: it put a vacancy (neutral, and +2) or a proton at each O, or a hydride beside each metal atom, relaxed, undid that and relaxed again, and kept any form that was over 0.04 eV lower with no O–O or metal–metal bond. A wider search can still find lower ones. A sputtered or ALD film isn't made so, and its structure may differ.", "known_errors": "Such a form is almost never the stable one, and many sites have none. Of about 2,100, 99% lay over the mean of the two neighbouring charges in HSE06, and a neutral H atom by 1.7 to 3.2 eV. In eight small radicals in r²SCAN, each element's largest principal values were on average within 3% of those of PySCF with all electrons. In another, whose spin lies in a p orbital of O, r²SCAN's isotropic part there was 50% too large, and HSE06's 4%. At a Zn with spin in its d shell, the core's term that is left out can exceed the isotropic coupling. In six defects' cells in r²SCAN, four k-points moved the largest isotropic coupling by at most 3%, though in three the gap closed, so a larger cell, which wasn't tried, might not hold the electron so. LAK's and HSE06's values are at r²SCAN's structure, and would differ at their own. No second code has repeated a film.", "lab_check": "Against the largest principal values at ten nuclei, of interstitial Zn in ZnSe, H in CaF₂, muonium in MgO and the radicals ZnH, GaO and InO, HSE06's median miss was 5%, with eight within 30%, which passes our bars of 15% and three quarters. r²SCAN's was 5%, and LAK's 6%. But the only Ga and In among them, in GaO and InO, were 46 and 68% too small in HSE06, 30 and 44% in r²SCAN, and 10 and 12% in LAK. We found no measured coupling of a vacancy, or in a film.", "series": "Hyperfine couplings: oxygen vacancies in amorphous InGaZnO₄ of low density (5.24 g/cm³)", "cell": {"name": "cell 6, site 94", "atoms_with_no_defect": "In24 Ga24 Zn24 O96", "side_Å": 13.49, "film's_density_g/cm³": 5.24}, "charge": "+1", "metals_about_the_vacant_site_in_the_perfect_film": "In2Ga", "atoms_within_4_Å_of_the_defect_or_described_below,_by_their_numbers_in_this_cell,_xyz_in_Å": "the vacant site: 0.00 0.00 0.00; In 6: -1.77 -0.50 0.46; In 14: 1.17 -1.56 0.17; O 163: 1.30 0.02 1.65; O 157: -1.30 1.51 0.70; Ga 35: 0.48 1.77 1.10; O 101: 2.19 -0.55 -1.46; O 102: 2.03 2.01 -0.12; Ga 30: 1.95 1.21 -1.80; O 78: 0.32 1.54 -2.63; O 82: -2.87 0.36 -1.20; O 131: -1.79 -0.67 2.63; O 145: -0.68 -1.37 -2.93; O 147: -2.11 -2.53 0.82; O 137: 0.82 -3.06 -1.26; In 12: -1.53 0.46 -3.06; O 88: 0.03 1.97 2.95; In 7: 0.01 -0.17 3.60; In 17: 1.41 -1.58 -3.03; O 135: 0.35 3.74 0.84; Zn 65: -2.03 2.23 2.51; O 121: 2.94 -2.54 0.73; In 1: 2.02 -4.72 -2.21; In 4: -3.69 -3.58 -0.01", "electrons": "one more than O²⁻, OH⁻, H⁻ and H₂ need", "spin's_spread": {"r²SCAN": 0.058, "LAK": 0.054, "HSE06": 0.049}, "atom_with_the_most_spin_in_its_sphere": {"r²SCAN": "In 14", "LAK": "In 14", "HSE06": "In 14"}, "nuclei,_which_are_any_H_and_the_atoms_with_the_most_spin_or_contact_density": [{"nucleus": "¹¹⁵In of atom 14", "neighbours": "O at 2.10, 2.11, 2.16 and 2.17 Å; nearest metal In at 3.15 Å", "from_the_defect_Å": 1.96, "in_the_perfect_film": "O at 2.07, 2.11, 2.15, 2.15 and 2.18 Å; nearest metal Zn at 3.07 Å", "moved_from_there_Å": 0.36, "spin_in_s,_p_and_d": {"r²SCAN": "0.079 0.049 0.014", "LAK": "0.084 0.055 0.011", "HSE06": "0.092 0.050 0.015"}, "isotropic_coupling_MHz": {"r²SCAN": 2452, "LAK": 2431, "HSE06": 2588}, "principal_values_MHz": {"r²SCAN": [2396, 2400, 2561], "LAK": [2369, 2372, 2553], "HSE06": [2527, 2530, 2709]}}, {"nucleus": "¹¹⁵In of atom 6", "neighbours": "O at 2.07, 2.08, 2.16 and 2.18 Å; nearest metal In at 3.15 Å", "from_the_defect_Å": 1.9, "in_the_perfect_film": "O at 2.08, 2.11, 2.14, 2.15 and 2.19 Å; nearest metal Ga at 2.97 Å", "moved_from_there_Å": 0.22, "spin_in_s,_p_and_d": {"r²SCAN": "0.034 0.044 0.016", "LAK": "0.034 0.050 0.015", "HSE06": "0.041 0.047 0.016"}, "isotropic_coupling_MHz": {"r²SCAN": 1030, "LAK": 998, "HSE06": 1107}, "principal_values_MHz": {"r²SCAN": [972, 980, 1138], "LAK": [935, 942, 1118], "HSE06": [1044, 1050, 1226]}}, {"nucleus": "¹⁷O of atom 163", "neighbours_(and_how_many_O_each_metal_has)": "Ga at 2.01 Å (5 O), Zn at 2.07 Å (5 O), In at 2.16 Å (4 O), In at 2.35 Å (6 O)", "from_the_defect_Å": 2.1, "in_the_perfect_film": "Zn at 2.01 Å (5 O), Zn at 2.10 Å (4 O), In at 2.11 Å (5 O), In at 2.19 Å (6 O)", "moved_from_there_Å": 1.17, "spin_in_s,_p_and_d": {"r²SCAN": "0.010 0.083 0.000", "LAK": "0.010 0.086 0.000", "HSE06": "0.011 0.084 0.000"}, "isotropic_coupling_MHz": {"r²SCAN": -86, "LAK": -89, "HSE06": -90}, "principal_values_MHz": {"r²SCAN": [-70, -70, -118], "LAK": [-73, -74, -119], "HSE06": [-73, -73, -123]}}, {"nucleus": "¹⁷O of atom 147", "neighbours_(and_how_many_O_each_metal_has)": "Ga at 1.96 Å (5 O), In at 2.07 Å (5 O), In at 2.08 Å (4 O)", "from_the_defect_Å": 3.39, "in_the_perfect_film": "Ga at 1.97 Å (5 O), In at 2.07 Å (5 O), In at 2.08 Å (5 O)", "moved_from_there_Å": 0.08, "spin_in_s,_p_and_d": {"r²SCAN": "0.007 0.056 0.000", "LAK": "0.007 0.061 0.000", "HSE06": "0.008 0.055 0.000"}, "isotropic_coupling_MHz": {"r²SCAN": -63.4, "LAK": -66.3, "HSE06": -65.4}, "principal_values_MHz": {"r²SCAN": [-52.3, -52.7, -85.3], "LAK": [-55.2, -55.7, -87.9], "HSE06": [-54.0, -54.4, -87.8]}}, {"nucleus": "¹¹⁵In of atom 4", "neighbours": "O at 2.05, 2.07, 2.08, 2.10 and 2.30 Å; nearest metal In at 3.39 Å", "from_the_defect_Å": 5.14, "in_the_perfect_film": "O at 2.06, 2.07, 2.09, 2.10 and 2.29 Å; nearest metal Ga at 3.37 Å", "moved_from_there_Å": 0.01, "spin_in_s,_p_and_d": {"r²SCAN": "0.003 0.002 0.001", "LAK": "0.002 0.003 0.001", "HSE06": "0.003 0.003 0.001"}, "isotropic_coupling_MHz": {"r²SCAN": 75.8, "LAK": 64.0, "HSE06": 68.0}, "principal_values_MHz": {"r²SCAN": [72.1, 72.7, 82.8], "LAK": [60.1, 60.6, 71.3], "HSE06": [64.2, 64.5, 75.2]}}, {"nucleus": "¹¹⁵In of atom 1", "neighbours": "O at 2.06, 2.13, 2.18, 2.19, 2.26 and 2.46 Å; nearest metal Zn at 2.97 Å", "from_the_defect_Å": 5.59, "in_the_perfect_film": "O at 2.08, 2.08, 2.15, 2.21 and 2.31 Å; nearest metal In at 3.00 Å", "moved_from_there_Å": 0.35, "spin_in_s,_p_and_d": {"r²SCAN": "0.003 0.002 0.001", "LAK": "0.003 0.002 0.001", "HSE06": "0.003 0.002 0.001"}, "isotropic_coupling_MHz": {"r²SCAN": 107, "LAK": 86, "HSE06": 87}, "principal_values_MHz": {"r²SCAN": [104, 104, 113], "LAK": [83, 83, 93], "HSE06": [84, 84, 94]}}], "ESR_pattern's_standard_deviation_mT": {"whole": {"r²SCAN": 273.6, "LAK": 270.3, "HSE06": 289.4}, "without_the_nucleus_that_adds_most": {"r²SCAN": 107.2, "LAK": 103.6, "HSE06": 114.6}}, "run_times": ["r²SCAN single point with spin, and hyperfine couplings, in VASP (167 atoms): 2,428 s on 16 vCPUs (AMD EPYC).", "LAK single point with spin, and hyperfine couplings, in VASP (167 atoms): 1,680 s on 16 vCPUs (Intel Xeon).", "HSE06 single point with spin, and hyperfine couplings, in VASP (167 atoms): 3,991 s on 32 vCPUs (AMD EPYC)."]}